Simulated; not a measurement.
{"formula": "Na6ZnO4", "space_group": "P6_3mc", "property": "effective masses", "method": {"name": "r²SCAN without spin–orbit coupling or phonons, as the bare bands' conductivity masses, averaged over each edge's carriers at 300 K", "program": "The DFT code and BoltzTraP2 26.3.1", "known_error": "We have no test on bands as narrow as its holes', whose masses depend strongly on the functional, and whose real carriers often hop as small polarons, while in our tests the electrons' masses of 12 semiconductors were 8% off HSE06's."}, "notes": ["A carrier's mass is the harmonic mean over directions.", "The distance to the next band is the least at one k-point, among the states within 0.1 eV of the edge.", "The remaining notes are on the crystal's structure and ground state.", "The gap of an oxide of Zn, Cd, In or tetravalent Sn in r²SCAN is often half the real one."], "caution": "The crystal's structure or ground state is in some doubt; see the notes after the results.", "values": {"electron_mass_mₑ": 0.35, "electron_masses_by_direction_mₑ": {"in the ab plane": 0.34, "along c": 0.38}, "electron_density_of_states_mass_mₑ": 0.35, "effective_density_of_conduction_states_at_300_K_per_cm3": 5.1e+18, "conduction_bottom_at": "Γ", "distance_to_the_next_conduction_band_eV": 3.08, "hole_mass_mₑ": 4.8, "hole_masses_by_direction_mₑ": {"in the ab plane": 11, "along c": 2.3}, "hole_density_of_states_mass_mₑ": 5.4, "effective_density_of_valence_states_at_300_K_per_cm3": 3.2e+20, "valence_top_at": "Γ", "distance_to_the_next_valence_band_eV": 0.0}, "structure": {"cell": {"a": 7.524, "c": 5.813}, "sites": [["Na", "6c", 0.1423, 0.8577, 0], ["Na", "6c", 0.4636, 0.5364, 0.3312], ["Zn", "2b", "1/3", "2/3", 0.7222], ["O", "2b", "1/3", "2/3", 0.0605], ["O", "6c", 0.1887, 0.8113, 0.6095]], "relaxed_in": "r²SCAN", "starting_structure": "a calculated one from the Materials Project"}, "ground_state": {"method": "r²SCAN", "program": "dft", "energy_above_hull_meV_per_atom": 0, "magnetic_order": "none"}, "notes_on_the_results": {"notes": ["The remaining notes are on the crystal's structure and ground state.", "Learned potentials relaxed some other structures of this formula and put them higher, and DFT didn't calculate them, so one may still be lower."]}, "run_times": {"this_property": ["r²SCAN single point with band energies, 2 runs (22 atoms, 36 k-points): 13 s (bands at 8 k-points) and 51 s (bands at 28 k-points) on 4 vCPUs.", "r²SCAN single point with band energies, 4 runs (22 atoms, 36 k-points): from 11 s (bands at 41 k-points) to 40 s (bands at 320 k-points) on 16 vCPUs (AMD EPYC), summing to 91 s.", "BoltzTraP2, band interpolation and Boltzmann transport (22 atoms, 7 bands, 129 irreducible k-points): 9 s on 4 vCPUs (Intel Xeon).", "Together these used 29 vCPU-minutes."]}}